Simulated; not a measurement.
{"formula": "CaRhZnSi2", "space_group": "I-4m2", "property": "Bader charges", "method": {"name": "r²SCAN, with Bader's analysis of the density", "program": "our DFT code", "known_error": "In our tests on over 100 crystals, our DFT code's and VASP's mean charges of an element differed by 0.01 e in the median, and by about 0.3 e at most, in perchlorates, where our DFT code's match a calculation with all the electrons."}, "notes": ["A Bader charge is not an oxidation state: in a salt it's usually smaller, and in an alloy it also counts how the atoms share the space.", "Our own script averages the atoms' charges, and gives any maximum of the density on a bond between two like atoms of a non-metal or metalloid to those atoms.", "Electrons between the atoms, as in an electride, count as an atom's unless the density has a maximum there."], "structure": {"cell": {"a": 4.068, "c": 10.192}, "sites": [["Ca", "2a", 0, 0, 0], ["Rh", "2c", 0, 0.5, 0.25], ["Zn", "2d", 0, 0.5, 0.75], ["Si", "4e", 0, 0, 0.3824]], "relaxed_in": "r²SCAN", "starting_structure": "a calculated one from the Open Quantum Materials Database"}, "values": {"mean_charges_e": {"Ca": 1.39, "Rh": -1.02, "Zn": 0.12, "Si": -0.25}, "mean_basin_volumes_Å3": {"Ca": 12.9, "Rh": 21.0, "Zn": 14.1, "Si": 18.1}}, "ground_state": {"method": "r²SCAN", "program": "our DFT code", "energy_above_hull_meV_per_atom": 61, "magnetic_order": "none"}, "run_times": {"this_property": ["Our DFT code, r²SCAN single point with Bader charges (5 atoms, 1,125 k-points): 18 s on 4 vCPUs (AMD EPYC)."]}}